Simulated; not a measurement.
{"formula": "RbTl2AuO2", "space_group": "Pnnm", "property": "effective masses", "method": {"name": "r²SCAN+rVV10 without spin–orbit coupling or phonons, as the bare bands' conductivity masses, averaged over each edge's carriers at 300 K", "program": "The DFT code and BoltzTraP2 26.3.1", "known_error": "In our tests against HSE06 with spin–orbit coupling, r²SCAN's mean masses were 8% off for the electrons of 12 semiconductors and 13% off for the holes of nine, which were mostly too light."}, "notes": ["A carrier's mass is the harmonic mean over directions.", "The distance to the next band is the least at one k-point, among the states within 0.1 eV of the edge.", "Spin–orbit coupling on its heavy atoms can change the masses markedly.", "Coordinates of k are in the reciprocal axes of the conventional cell."], "caution": "Some of these results are doubtful; see the notes after them.", "values": {"electron_mass_mₑ": 0.6, "electron_masses_by_direction_mₑ": {"along a": 0.47, "along b": 0.49, "along c": 1.2}, "electron_density_of_states_mass_mₑ": 0.68, "effective_density_of_conduction_states_at_300_K_per_cm3": 1.4e+19, "conduction_bottom_at": "Γ", "distance_to_the_next_conduction_band_eV": 0.48, "hole_mass_mₑ": 2.2, "hole_masses_by_direction_mₑ": {"along a": 2.2, "along b": 2.3, "along c": 2.3}, "hole_density_of_states_mass_mₑ": 3.6, "effective_density_of_valence_states_at_300_K_per_cm3": 1.7e+20, "valence_top_at": "near k = (0, 0, 0.21)", "distance_to_the_next_valence_band_eV": 0.0}, "structure": {"cell": {"a": 6.601, "b": 12.191, "c": 3.535}, "sites": [["Rb", "2a", 0, 0, 0], ["Tl", "4g", 0.3521, 0.2283, 0], ["Au", "2c", 0, 0.5, 0], ["O", "4g", 0.2303, 0.6079, 0]], "relaxed_in": "r²SCAN+rVV10", "starting_structure": "a calculated one, made by putting other elements into a structure from the Materials Project or the Crystallography Open Database and relaxing it with the learned potential PET-OMat"}, "ground_state": {"method": "r²SCAN+rVV10", "program": "dft", "energy_above_hull_meV_per_atom": 89, "magnetic_order": "none"}, "notes_on_the_results": {"notes": ["HSE06 puts the valence top at zone-boundary point k = (0.5, 0, 0.5), so the holes' masses may differ from these.", "The remaining notes are on the crystal's structure and ground state.", "In our tests on compounds of Rh, Ir, Pd, Pt or Au with oxygen or a halogen, so narrow a gap in r²SCAN+rVV10 was typically 45 to 65% narrower than HSE06's, which may itself be too wide."]}, "run_times": {"this_property": ["r²SCAN+rVV10 single point with band energies, 6 runs (12 atoms, 80 k-points): from 7 s (bands at 45 k-points) to 16 s (bands at 320 k-points) on 16 vCPUs, summing to 78 s.", "r²SCAN+rVV10 single point with band energies (12 atoms, 80 k-points, bands at 1 k-point): 14 s on 4 vCPUs (Intel Xeon).", "BoltzTraP2, band interpolation and Boltzmann transport (12 atoms, 6 bands, 716 irreducible k-points): 14 s on 4 vCPUs (AMD EPYC).", "Together these used 23 vCPU-minutes."]}}